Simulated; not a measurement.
{"step": "SiHOC(CH3)(CHC(CH3)(O))* → acac* + SiH*", "abbreviations": {"acac": "acetylacetonate, C5H7O2"}, "face": "NiSi(010)", "about": "Part of a network of reactions for the thermal atomic layer deposition of NiSi on itself. The slab was cut from the crystal at rev-vdW-DF2's lattice (a = 5.156, b = 3.364, c = 5.600 Å), and is 6.7 Å thick, with its lowest 40% of atoms held and Ni and Si outermost. In rev-vdW-DF2 its surface energy is 16% above that of the lowest face that was tried, (111), at chemical potentials midway between those of the film's equilibria with its two neighbouring solids. In rev-vdW-DF2's tests of this slab with Cl, CO and an adatom, a finer k-mesh than the energies' moved an energy of adsorption by up to 0.01 eV (0.9%), a wider cell (where the site was the same) by 0.05 eV (3.9%), and more held layers by 0.03 eV (2.3%), where the percentages are of those energies' mean size. Large adsorbates in the wide cell also shift the top atoms sideways, by up to 0.5 Å, which those tests don't cover. ", "method": "Plane-wave PAW DFT in our DFT code. rev-vdW-DF2 made the structures and vibrations, from starts that learned potentials proposed, and r²SCAN+rVV10, optB88-vdW and RPBE are single points on those structures. optB88-vdW is close kin to rev-vdW-DF2, so their agreement shows little, and RPBE has no dispersion, so it binds large fragments too weakly. A star marks what is adsorbed. Each fragment is alone in its cell on a clean face, where a film that grows is crowded and rough. Energies are electronic, with no zero-point energy unless they say so. The slab is Ni40Si40, with its lowest 32 atoms held, in a cell of 1.16 nm² by 22.5 Å, with a dipole correction. Its k-mesh is 2×2 shifted for structures and 3×3 shifted for energies, which are extrapolated from a Gaussian smearing of 0.2 eV. Each energy had a search for lower electronic states. rev-vdW-DF2's also tested for a magnet, and the other methods have spin only where it found one. Wavenumbers are with the slab held still, so by the reduced mass the stretch of a bond to one of its atoms is too low, by up to about half where that atom is much the lighter. Reactants and products are each at their lowest found, and apart, from runs that aren't among those timed here. Atoms count as bonded within 1.22 times the sum of their covalent radii plus 0.1 Å, and hollows of different stacking aren't told apart.", "search": "The learned potential PET-MAD began 18 scans and 40 guesses with the bonds half made, and refined the lowest, which it also tried at 24 other places. Another learned potential climbed from 32 copies of the lowest tops. DFT tried 2 of the lowest paths, and a lower one may exist. Moves between sites and conformers are taken to be faster than the step. One calculator jumped between all these structures, which is the likely cause of any warning on its trajectory's energy.", "known_errors": ["Against 15 barriers of small molecules on Ru, Rh, Ir and NiAl, derived from measurements (three are those of functionals that match molecular beams, one of them RPBE), the mean absolute error was 0.41 eV (46% of the mean size) in rev-vdW-DF2, 0.50 (55%) in r²SCAN+rVV10, 0.35 (39%) in optB88-vdW and 0.16 (18%) in RPBE. On average rev-vdW-DF2 put the 7 from the gas 0.56 eV (77%) too low, the 5 splittings on the surface 0.29 eV (31%) too low and the 3 recombinations 0.28 eV (22%) too high. In rev-vdW-DF2, 29 differences between them of over 0.2 eV (0.87 on average) were 58% off, and 86% had the right sign. So rev-vdW-DF2 missed our pass mark (0.2 eV and 25%, with differences under 50% off and 85% right in sign). RPBE met it. Trends between faces are barely tested. No measured case had a halogen, a precursor or a large ligand, or was on Mo or a silicide.", "A random 162 steps were searched again on PET-MAD alone, about three times as hard and from another seed. In rev-vdW-DF2 its top was over 0.1 eV lower (about 14% of a typical barrier) in 24, and that much higher in 11. Only 10 of the lower ones were converged saddles that lead to the products, and those were at most 0.5 eV lower.", "As a test of the program alone, VASP made r²SCAN+rVV10 single points on the same structures for 1099 steps of smaller fragments without spin. Its barriers differed from our DFT code's by a mean 0.004 eV (0.6% of their mean size), and by at most 0.03."], "outcome": "The top is a saddle that was converged on DFT's forces, with a negative curvature along its mode. DFT relaxations from its two sides gave the structures before and after it. Those could stop at 0.05 eV/Å, so either may be a shelf and no true minimum.", "top_above_the_reactants_eV": {"rev-vdW-DF2": 0.06, "r²SCAN+rVV10": 0.07, "optB88-vdW": 0.07, "RPBE": 0.07, "range": "0.01 eV, of values near zero (0.01 eV without RPBE)"}, "reaction_energy_eV": {"rev-vdW-DF2": -0.66, "r²SCAN+rVV10": -0.78, "optB88-vdW": -0.57, "RPBE": -0.67, "range": "0.21 eV, 31% of their mean size (0.21 eV without RPBE)", "signs": "agree"}, "rates": {"about": "By transition-state theory, at kT/h over the highest in free energy of the top and the two sides, with no tunnelling, diffusion or count of equivalent paths. Where two fragments meet, a constant is per site, and is to be multiplied by both coverages. The adsorbate's atoms vibrate harmonically on a rigid slab, with imaginary modes and those under 50 cm⁻¹ raised to that, which understates the entropy of what is loosely bound.", "°C": [200, 300, 400], "forward": {"rev-vdW-DF2_zero_point_change_to_the_top_eV": -0.02, "rev-vdW-DF2_prefactor_over_the_top_at_300_°C_per_s": "3.7e+12", "log10_rate_constant_per_s": {"rev-vdW-DF2": [12.2, 12.3, 12.3], "r²SCAN+rVV10": [12.0, 12.1, 12.2], "optB88-vdW": [12.1, 12.2, 12.3], "RPBE": [12.1, 12.2, 12.2], "range": [0.2, 0.2, 0.1], "range_without_RPBE": [0.2, 0.2, 0.1]}}, "backward": {"rev-vdW-DF2_zero_point_change_to_the_top_eV": -0.01, "rev-vdW-DF2_prefactor_over_the_top_at_300_°C_per_s": "7.9e+12", "log10_rate_constant_per_s": {"rev-vdW-DF2": [5.4, 6.7, 7.7], "r²SCAN+rVV10": [3.9, 5.5, 6.6], "optB88-vdW": [6.3, 7.4, 8.3], "RPBE": [5.1, 6.5, 7.5], "range": [2.4, 1.9, 1.7], "range_without_RPBE": [2.4, 1.9, 1.7]}}}, "in_rev-vdW-DF2": {"apart": {"SiHOC(CH3)(CHC(CH3)(O))*": "C to 1 Si; O to 1 Si (×2); Si to 2 Ni and 1 Si", "acac*": "C to 1 Ni and 1 Si; O to 1 Si (×2); C to 1 Ni; C to 1 Si", "SiH*": "Si to 2 Ni and 2 Si"}, "along_the_path": {"before": {"eV_against_the_top_on_the_structures_mesh": -0.06, "parting_O14–Si15_Å": 1.92, "bonded": "C to 1 Si; O to 1 Si (×2); Si to 2 Ni and 1 Si"}, "top": {"eV_against_the_top_on_the_structures_mesh": 0.0, "parting_O14–Si15_Å": 2.32, "bonded": "C to 1 Si; O to 1 Si (×2); Si to 2 Ni and 1 Si"}, "after": {"eV_against_the_top_on_the_structures_mesh": -0.14, "parting_O14–Si15_Å": 3.06, "bonded": "C to 1 Si; O to 1 Si (×2); C to 1 Ni; Si to 2 Ni and 1 Si"}}, "at_the_top": {"bonds_to_the_slab_Å": {"C5–Si(s)": [1.99], "O6–Si(s)": [1.69], "O14–Si(s)": [1.75], "Si15–Ni(s)": [2.23, 2.47], "Si15–Si(s)": [2.36]}, "own_bonds_Å": {"C1–C5": 1.53, "C5–O6": 1.46, "C5–C7": 1.5, "C7–C9": 1.35, "C9–C10": 1.49, "C9–O14": 1.4, "Si15–H16": 1.51}, "bader_charge_e": -1.78, "bader_charges_e": {"C1": 0.03, "C5": -0.1, "O6": -1.3, "C7": -0.04, "C9": 0.43, "C10": 0.03, "O14": -1.37, "Si15": 1.03}, "work_function_eV": {"clean": 5.01, "with_it": 4.37}, "d_band_centre_of_the_bonded_atoms_when_clean_eV": -1.77, "largest_move_of_a_slab_atom_Å": 0.26, "wavenumbers_cm-1": "59i 101 111 142 161 186 187 227 252 269 275 287 303 373 383 465 499 527 555 571 611 651 814 843 862 919 997 1011 1020 1052 1119 1150 1262 1342 1357 1409 1414 1419 1426 1619 2053 2911 2922 2968 2991 3011 3031 3039", "structure_Å": "C1 0.00 0.00 2.84; H2 -0.84 -0.61 2.46; H3 0.41 -0.48 3.74; H4 -0.38 1.00 3.10; C5 1.09 0.11 1.77; O6 1.51 -1.25 1.48; C7 2.27 0.84 2.35; H8 2.88 0.22 3.01; C9 2.57 2.16 2.33; C10 3.65 2.80 3.13; H11 4.36 3.33 2.47; H12 4.19 2.07 3.74; H13 3.21 3.56 3.80; O14 1.87 3.05 1.51; Si15 -0.22 4.04 1.41; H16 -0.30 4.12 2.91; Si(s) 0.27 0.87 0.12; Si(s) 2.38 -1.55 0.07; Si(s) 2.53 3.44 -0.06; Si(s) 0.27 5.96 0.11; Ni(s) -1.92 5.05 -0.08; Ni(s) -1.20 2.61 -0.01"}}, "run_times": ["a search for a fragment's poses with the learned potential PET-MAD (96 atoms): 1,185 s on 16 vCPUs (Intel Xeon).", "a search for a step's saddles with the learned potential PET-MAD (96 atoms): 557 s on 16 vCPUs (Intel Xeon).", "rev-vdW-DF2 search for a saddle and its ends in our DFT code, with the learned potential PET-MAD choosing the steps (96 atoms): 745 s on 16 vCPUs (AMD EPYC).", "rev-vdW-DF2 relaxation of a slab in our DFT code (80 atoms): 40 s on 16 vCPUs (Intel Xeon).", "rev-vdW-DF2 single point on a slab in our DFT code, with a search for lower electronic states, 3 runs (80 to 96 atoms): 25 to 411 s each on 16 vCPUs (AMD EPYC, Intel Xeon).", "r²SCAN+rVV10 single point on a slab in our DFT code, with a search for lower electronic states, 2 runs (80 to 96 atoms): 243 to 552 s each on 16 vCPUs (Intel Xeon).", "optB88-vdW single point on a slab in our DFT code, with a search for lower electronic states, 2 runs (80 to 96 atoms): 48 to 64 s each on 16 vCPUs (Intel Xeon).", "RPBE single point on a slab in our DFT code, with a search for lower electronic states, 2 runs (80 to 96 atoms): 28 to 32 s each on 16 vCPUs (AMD EPYC).", "searches for saddles and their ends with a learned potential, and not DFT (96 atoms): 28 s on one shared H100.", "rev-vdW-DF2 force constants of an adsorbate by finite differences in our DFT code, 3 runs (96 atoms): 379 to 1,085 s each on 16 vCPUs (AMD EPYC, Intel Xeon)."]}